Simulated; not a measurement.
{"material": "amorphous Y₀.₈Mg₀.₂O₁.₄ on GaN", "family": "amorphous insulators on GaN and silicon carbide", "design": {"channel": "GaN", "host": "Y", "guest": "Mg", "share": 0.2, "nitrogen": 0}, "what": "one periodic stack of amorphous Y₀.₈Mg₀.₂O₁.₄ and GaN(0001), with two interfaces", "formula": "Ga120Mg9Y36H18N120O72", "method": "Quenched from the melt with the learned potential PET-MAD, and partly relaxed in r²SCAN with the channel's inner planes held. The barriers use this stack's line-up, HSE06 edges for the channel, and dielectric-dependent PBE0 edges for the vibrating glass. The channel is two mirrored halves, whose backs are capped with hydrogen and face each other across a gap.", "check_against_measurements": {"summary": "Barriers for holes were compared with 18 photoemission values from three groups, mostly of simple oxides on GaN. A change of insulator within one group's values was 0.63 eV off, against 1.03 eV for predicting no change, but among the metal oxides alone it was hardly better than predicting no change. Barriers for electrons failed the same check (1.6 eV off, no better than no change), and oxynitrides, the interface's own dipole and the other properties are unchecked.", "properties": {"barrier for holes": {"bar": "missed, with an error in a change of 0.63 eV, where 0.5 was allowed and predicting no change gives 1.03", "least_change_taken_as_resolved": "0.65 eV"}}, "failed": {"barrier for electrons": "an error in a change of 1.63 eV, against a bar of 0.50 and 1.60 for predicting no change"}}, "known_limit": "Against 12 measured cases on GaN and SiC, ten of this method's conduction edges were within about 0.8 eV, as often high as low. MgO's was about 3 eV too low, and that of an oxide of Al and Ti 1.5 eV too high. So a change in the barrier for electrons between insulators was no better than predicting none.", "caveats": ["By our own rule, a cell is partly crystallised if its cations' strongest Bragg peak is over half a perfect crystal's. Glassy ones have 0.15 to 0.4 of it, and some lie between.", "The hybrid's gaps of these glasses can miss those of real films by about 2 eV either way. Silica's is 9.9 eV against a measured 8.9 (Afanas'ev and Stesmans, 2000), and MgO's barriers on GaN are 2.3 eV for holes and 0.1 for electrons, against a measured 1.2 and 2.8 (Supardan and colleagues, 2019)."], "quench_ps": 13.8, "partly_crystallised": false, "strongest_bragg_peak_of_the_cations": 0.192, "barriers_ev": {"electrons": 0.842, "holes": 1.817}, "r2scan_gap_at_one_k_point_ev": 2.353, "largest_force_left_ev_angstrom": 0.106, "structure_from_learned_potential": {"lattice_angstrom": [[9.567, 5.524, 0.0], [-9.567, 5.524, 0.0], [0.0, 0.0, 48.188]], "sites_fractional": [["Ga", 0.0018, 0.5043, 0.5848], ["Ga", 0.1696, 0.8365, 0.5834], ["Ga", 0.9948, 1.0, 0.5816], ["Ga", 0.1671, 0.3331, 0.5843], ["Ga", 0.33, 0.6648, 0.5814], ["Ga", 0.3344, 0.1679, 0.5818], ["Ga", 0.5001, 0.5019, 0.5831], ["Ga", 0.6635, 0.8355, 0.5736], ["Ga", 0.4988, 0.006, 0.5794], ["Ga", 0.6672, 0.3357, 0.5849], ["Ga", 0.8357, 0.6701, 0.5859], ["Ga", 0.8353, 0.1737, 0.5826], ["N", 0.1654, 0.6682, 0.5689], ["N", 0.33, 0.0013, 0.5676], ["N", 0.1638, 0.1668, 0.5693], ["N", 0.3325, 0.4984, 0.569], ["N", 0.4965, 0.8343, 0.5677], ["N", 0.5025, 0.3368, 0.5692], ["N", 0.6693, 0.6696, 0.5696], ["N", 0.8304, 0.0043, 0.5681], ["N", 0.6691, 0.1723, 0.5685], ["N", 0.8335, 0.5037, 0.571], ["N", 0.9996, 0.8342, 0.5699], ["N", 0.0038, 0.3385, 0.5698], ["Ga", 0.1656, 0.6665, 0.5288], ["Ga", 0.3316, 0.9999, 0.5279], ["Ga", 0.1668, 0.1674, 0.5288], ["Ga", 0.3326, 0.4987, 0.5288], ["Ga", 0.4974, 0.8331, 0.5269], ["Ga", 0.501, 0.3335, 0.5289], ["Ga", 0.6674, 0.6642, 0.5281], ["Ga", 0.8354, 0.0029, 0.5273], ["Ga", 0.6677, 0.1687, 0.5284], ["Ga", 0.8334, 0.5001, 0.5298], ["Ga", 0.0002, 0.8326, 0.5292], ["Ga", 0.0014, 0.3351, 0.5292], ["N", 0.0, 0.5, 0.5151], ["N", 0.1667, 0.8333, 0.5151], ["N", 0.0, 0.0, 0.5151], ["N", 0.1667, 0.3333, 0.5151], ["N", 0.3333, 0.6667, 0.5151], ["N", 0.3333, 0.1667, 0.5151], ["N", 0.5, 0.5, 0.5151], ["N", 0.6667, 0.8333, 0.5151], ["N", 0.5, 0.0, 0.5151], ["N", 0.6667, 0.3333, 0.5151], ["N", 0.8333, 0.6667, 0.5151], ["N", 0.8333, 0.1667, 0.5151], ["Ga", 0.0, 0.5, 0.4745], ["Ga", 0.1667, 0.8333, 0.4745], ["Ga", 0.0, 0.0, 0.4745], ["Ga", 0.1667, 0.3333, 0.4745], ["Ga", 0.3333, 0.6667, 0.4745], ["Ga", 0.3333, 0.1667, 0.4745], ["Ga", 0.5, 0.5, 0.4745], ["Ga", 0.6667, 0.8333, 0.4745], ["Ga", 0.5, 0.0, 0.4745], ["Ga", 0.6667, 0.3333, 0.4745], ["Ga", 0.8333, 0.6667, 0.4745], ["Ga", 0.8333, 0.1667, 0.4745], ["N", 0.1667, 0.6667, 0.4612], ["N", 0.3333, 1.0, 0.4612], ["N", 0.1667, 0.1667, 0.4612], ["N", 0.3333, 0.5, 0.4612], ["N", 0.5, 0.8333, 0.4612], ["N", 0.5, 0.3333, 0.4612], ["N", 0.6667, 0.6667, 0.4612], ["N", 0.8333, 1.0, 0.4612], ["N", 0.6667, 0.1667, 0.4612], ["N", 0.8333, 0.5, 0.4612], ["N", 0.0, 0.8333, 0.4612], ["N", 1.0, 0.3333, 0.4612], ["Ga", 0.1667, 0.6667, 0.4206], ["Ga", 0.3333, 1.0, 0.4206], ["Ga", 0.1667, 0.1667, 0.4206], ["Ga", 0.3333, 0.5, 0.4206], ["Ga", 0.5, 0.8333, 0.4206], ["Ga", 0.5, 0.3333, 0.4206], ["Ga", 0.6667, 0.6667, 0.4206], ["Ga", 0.8333, 1.0, 0.4206], ["Ga", 0.6667, 0.1667, 0.4206], ["Ga", 0.8333, 0.5, 0.4206], ["Ga", 0.0, 0.8333, 0.4206], ["Ga", 1.0, 0.3333, 0.4206], ["N", 0.0, 0.5, 0.4073], ["N", 0.1667, 0.8333, 0.4073], ["N", 0.0, 0.0, 0.4073], ["N", 0.1667, 0.3333, 0.4073], ["N", 0.3333, 0.6667, 0.4073], ["N", 0.3333, 0.1667, 0.4073], ["N", 0.5, 0.5, 0.4073], ["N", 0.6667, 0.8333, 0.4073], ["N", 0.5, 0.0, 0.4073], ["N", 0.6667, 0.3333, 0.4073], ["N", 0.8333, 0.6667, 0.4073], ["N", 0.8333, 0.1667, 0.4073], ["Ga", 0.0, 0.5, 0.3667], ["Ga", 0.1667, 0.8333, 0.3667], ["Ga", 0.0, 0.0, 0.3667], ["Ga", 0.1667, 0.3333, 0.3667], ["Ga", 0.3333, 0.6667, 0.3667], ["Ga", 0.3333, 0.1667, 0.3667], ["Ga", 0.5, 0.5, 0.3667], ["Ga", 0.6667, 0.8333, 0.3667], ["Ga", 0.5, 0.0, 0.3667], ["Ga", 0.6667, 0.3333, 0.3667], ["Ga", 0.8333, 0.6667, 0.3667], ["Ga", 0.8333, 0.1667, 0.3667], ["N", 0.1667, 0.6667, 0.3534], ["N", 0.3333, 1.0, 0.3534], ["N", 0.1667, 0.1667, 0.3534], ["N", 0.3333, 0.5, 0.3534], ["N", 0.5, 0.8333, 0.3534], ["N", 0.5, 0.3333, 0.3534], ["N", 0.6667, 0.6667, 0.3534], ["N", 0.8333, 1.0, 0.3534], ["N", 0.6667, 0.1667, 0.3534], ["N", 0.8333, 0.5, 0.3534], ["N", 0.0, 0.8333, 0.3534], ["N", 1.0, 0.3333, 0.3534], ["H", 0.3333, 1.0, 0.3322], ["H", 0.1667, 0.1667, 0.3322], ["H", 0.3333, 0.5, 0.3322], ["H", 0.5, 0.8333, 0.3322], ["H", 0.6667, 0.6667, 0.3322], ["H", 0.6667, 0.1667, 0.3322], ["H", 0.8333, 0.5, 0.3322], ["H", 0.0, 0.8333, 0.3322], ["H", 1.0, 0.3333, 0.3322], ["Ga", 0.0035, 0.5017, 0.0006], ["Ga", 0.1679, 0.8343, 0.0004], ["Ga", 0.004, 0.0013, 0.0015], ["Ga", 0.1697, 0.3336, 0.0011], ["Ga", 0.339, 0.6683, 0.0001], ["Ga", 0.3406, 0.1672, 1.0], ["Ga", 0.5032, 0.5044, 0.0011], ["Ga", 0.6741, 0.836, 0.9974], ["Ga", 0.507, 0.0007, 0.0009], ["Ga", 0.6738, 0.3316, 0.999], ["Ga", 0.8343, 0.6599, 0.998], ["Ga", 0.8412, 0.1687, 0.0005], ["N", 0.1708, 0.6686, 0.0135], ["N", 0.3381, 0.0007, 0.0133], ["N", 0.174, 0.1676, 0.0135], ["N", 0.3351, 0.5004, 0.0142], ["N", 0.5074, 0.8335, 0.0129], ["N", 0.5056, 0.3346, 0.0126], ["N", 0.6731, 0.6702, 0.0124], ["N", 0.8367, 0.0004, 0.0137], ["N", 0.6727, 0.1674, 0.0137], ["N", 0.836, 0.499, 0.0135], ["N", 0.9987, 0.8296, 0.013], ["N", 0.0048, 0.336, 0.014], ["Ga", 0.1673, 0.6668, 0.0537], ["Ga", 0.3339, 0.0001, 0.0538], ["Ga", 0.1679, 0.1669, 0.054], ["Ga", 0.3335, 0.5002, 0.0542], ["Ga", 0.5016, 0.8333, 0.0534], ["Ga", 0.501, 0.3334, 0.0534], ["Ga", 0.6684, 0.6681, 0.0531], ["Ga", 0.8328, 0.9995, 0.0538], ["Ga", 0.6679, 0.1674, 0.0539], ["Ga", 0.8335, 0.5, 0.0537], ["Ga", 0.9992, 0.8317, 0.0535], ["Ga", 0.0005, 0.3337, 0.0541], ["N", 0.0, 0.5, 0.0672], ["N", 0.1667, 0.8333, 0.0672], ["N", 0.0, 0.0, 0.0672], ["N", 0.1667, 0.3333, 0.0672], ["N", 0.3333, 0.6667, 0.0672], ["N", 0.3333, 0.1667, 0.0672], ["N", 0.5, 0.5, 0.0672], ["N", 0.6667, 0.8333, 0.0672], ["N", 0.5, 0.0, 0.0672], ["N", 0.6667, 0.3333, 0.0672], ["N", 0.8333, 0.6667, 0.0672], ["N", 0.8333, 0.1667, 0.0672], ["Ga", 0.0, 0.5, 0.1078], ["Ga", 0.1667, 0.8333, 0.1078], ["Ga", 0.0, 0.0, 0.1078], ["Ga", 0.1667, 0.3333, 0.1078], ["Ga", 0.3333, 0.6667, 0.1078], ["Ga", 0.3333, 0.1667, 0.1078], ["Ga", 0.5, 0.5, 0.1078], ["Ga", 0.6667, 0.8333, 0.1078], ["Ga", 0.5, 0.0, 0.1078], ["Ga", 0.6667, 0.3333, 0.1078], ["Ga", 0.8333, 0.6667, 0.1078], ["Ga", 0.8333, 0.1667, 0.1078], ["N", 0.1667, 0.6667, 0.1211], ["N", 0.3333, 1.0, 0.1211], ["N", 0.1667, 0.1667, 0.1211], ["N", 0.3333, 0.5, 0.1211], ["N", 0.5, 0.8333, 0.1211], ["N", 0.5, 0.3333, 0.1211], ["N", 0.6667, 0.6667, 0.1211], ["N", 0.8333, 1.0, 0.1211], ["N", 0.6667, 0.1667, 0.1211], ["N", 0.8333, 0.5, 0.1211], ["N", 0.0, 0.8333, 0.1211], ["N", 1.0, 0.3333, 0.1211], ["Ga", 0.1667, 0.6667, 0.1617], ["Ga", 0.3333, 1.0, 0.1617], ["Ga", 0.1667, 0.1667, 0.1617], ["Ga", 0.3333, 0.5, 0.1617], ["Ga", 0.5, 0.8333, 0.1617], ["Ga", 0.5, 0.3333, 0.1617], ["Ga", 0.6667, 0.6667, 0.1617], ["Ga", 0.8333, 1.0, 0.1617], ["Ga", 0.6667, 0.1667, 0.1617], ["Ga", 0.8333, 0.5, 0.1617], ["Ga", 0.0, 0.8333, 0.1617], ["Ga", 1.0, 0.3333, 0.1617], ["N", 0.0, 0.5, 0.175], ["N", 0.1667, 0.8333, 0.175], ["N", 0.0, 0.0, 0.175], ["N", 0.1667, 0.3333, 0.175], ["N", 0.3333, 0.6667, 0.175], ["N", 0.3333, 0.1667, 0.175], ["N", 0.5, 0.5, 0.175], ["N", 0.6667, 0.8333, 0.175], ["N", 0.5, 0.0, 0.175], ["N", 0.6667, 0.3333, 0.175], ["N", 0.8333, 0.6667, 0.175], ["N", 0.8333, 0.1667, 0.175], ["Ga", 0.0, 0.5, 0.2156], ["Ga", 0.1667, 0.8333, 0.2156], ["Ga", 0.0, 0.0, 0.2156], ["Ga", 0.1667, 0.3333, 0.2156], ["Ga", 0.3333, 0.6667, 0.2156], ["Ga", 0.3333, 0.1667, 0.2156], ["Ga", 0.5, 0.5, 0.2156], ["Ga", 0.6667, 0.8333, 0.2156], ["Ga", 0.5, 0.0, 0.2156], ["Ga", 0.6667, 0.3333, 0.2156], ["Ga", 0.8333, 0.6667, 0.2156], ["Ga", 0.8333, 0.1667, 0.2156], ["N", 0.1667, 0.6667, 0.2289], ["N", 0.3333, 1.0, 0.2289], ["N", 0.1667, 0.1667, 0.2289], ["N", 0.3333, 0.5, 0.2289], ["N", 0.5, 0.8333, 0.2289], ["N", 0.5, 0.3333, 0.2289], ["N", 0.6667, 0.6667, 0.2289], ["N", 0.8333, 1.0, 0.2289], ["N", 0.6667, 0.1667, 0.2289], ["N", 0.8333, 0.5, 0.2289], ["N", 0.0, 0.8333, 0.2289], ["N", 1.0, 0.3333, 0.2289], ["H", 0.3333, 1.0, 0.25], ["H", 0.1667, 0.1667, 0.25], ["H", 0.3333, 0.5, 0.25], ["H", 0.5, 0.8333, 0.25], ["H", 0.6667, 0.6667, 0.25], ["H", 0.6667, 0.1667, 0.25], ["H", 0.8333, 0.5, 0.25], ["H", 0.0, 0.8333, 0.25], ["H", 1.0, 0.3333, 0.25], ["O", 0.5029, 0.8112, 0.8361], ["Y", 0.6872, 0.0345, 0.9389], ["Y", 0.3195, 0.4531, 0.8801], ["O", 0.6107, 0.9095, 0.6537], ["Y", 0.5321, 0.3755, 0.9404], ["O", 0.682, 0.3371, 0.961], ["O", 0.4937, 0.5111, 0.9634], ["Y", 0.2584, 0.1376, 0.7628], ["O", 0.3427, 0.665, 0.6188], ["O", 0.8086, 0.1912, 0.6785], ["O", 0.9462, 0.0591, 0.8235], ["O", 0.0119, 0.9016, 0.6667], ["Mg", 0.2226, 0.972, 0.8211], ["O", 0.3369, 0.6606, 0.9623], ["Y", 0.0329, 0.4653, 0.8835], ["O", 0.3063, 0.5342, 0.6753], ["O", 0.0935, 0.9282, 0.7865], ["Y", 0.6877, 0.2602, 0.8834], ["Y", 0.4508, 0.8147, 0.8824], ["O", 0.8412, 0.1929, 0.6202], ["O", 0.8559, 0.3754, 0.8548], ["O", 0.1776, 0.843, 0.9624], ["Y", 0.8493, 0.074, 0.7786], ["Y", 0.3022, 0.935, 0.7112], ["O", 0.6655, 0.3658, 0.8], ["O", 0.0887, 0.1936, 0.6803], ["Y", 0.3787, 0.8378, 0.6434], ["Y", 0.9079, 0.8429, 0.8126], ["O", 0.8425, 0.6906, 0.6244], ["O", 0.7217, 0.3316, 0.7259], ["O", 0.1031, 0.0042, 0.9062], ["Y", 0.1818, 0.1667, 0.9382], ["Y", 0.2138, 0.6182, 0.703], ["O", 0.0019, 0.503, 0.962], ["O", 0.707, 0.8628, 0.9587], ["O", 0.3852, 0.3129, 0.7338], ["Y", 0.9785, 0.0289, 0.8715], ["O", 0.8932, 0.313, 0.7732], ["O", 0.0071, 0.4882, 0.6834], ["O", 0.4903, 0.008, 0.6165], ["O", 0.1574, 0.0054, 0.7259], ["Mg", 0.8411, 0.4803, 0.9383], ["O", 0.8693, 0.3307, 0.914], ["O", 0.3145, 0.1734, 0.8096], ["O", 0.1208, 0.2325, 0.777], ["O", 0.4415, 0.0936, 0.7452], ["O", 0.4194, 0.3166, 0.6738], ["Y", 0.9027, 0.3112, 0.7151], ["Mg", 0.3509, 0.9871, 0.9468], ["O", 0.173, 0.3331, 0.6236], ["Y", 0.6553, 0.9637, 0.6971], ["O", 0.6282, 0.0324, 0.8935], ["O", 0.3074, 0.8864, 0.8512], ["Y", 0.5549, 0.6723, 0.8138], ["Y", 0.8001, 0.8433, 0.6464], ["Y", 0.691, 0.6354, 0.8804], ["O", 0.5109, 0.6531, 0.8898], ["O", 0.0438, 0.6511, 0.8055], ["Y", 0.1459, 0.4362, 0.7711], ["Y", 0.5197, 0.2615, 0.7068], ["O", 0.3545, 0.1637, 0.9594], ["Y", 0.0201, 0.6918, 0.6489], ["Mg", 0.3475, 0.5124, 0.6368], ["O", 0.453, 0.8319, 0.7182], ["Y", 0.1794, 0.6749, 0.9393], ["O", 0.3236, 0.8687, 0.9125], ["Mg", 0.3277, 0.4963, 0.9451], ["Mg", 0.1344, 0.7868, 0.7753], ["O", 0.8219, 0.8416, 0.896], ["Y", 0.003, 0.3438, 0.6482], ["Y", 0.1501, 0.1075, 0.6435], ["O", 0.6779, 0.4482, 0.9038], ["O", 0.7294, 0.6764, 0.8368], ["Y", 0.6546, 0.1462, 0.6438], ["O", 0.5043, 0.5077, 0.6209], ["O", 0.2162, 0.7827, 0.6771], ["O", 0.165, 0.3289, 0.9626], ["O", 0.8594, 0.1769, 0.9627], ["O", 0.3258, 0.8885, 0.797], ["O", 0.1774, 0.4793, 0.9172], ["Y", 0.1568, 0.8573, 0.8849], ["O", 0.0071, 0.5133, 0.6232], ["O", 0.0655, 0.9189, 0.8487], ["Y", 0.168, 0.2602, 0.823], ["O", 0.5411, 0.1927, 0.8485], ["O", 0.181, 0.8307, 0.6214], ["O", 0.7707, 0.8569, 0.6908], ["O", 0.0271, 0.6468, 0.9024], ["O", 0.5173, 0.0082, 0.9627], ["O", 0.6516, 0.3228, 0.6232], ["Y", 0.2488, 0.678, 0.8239], ["Y", 0.28, 0.357, 0.6999], ["O", 0.847, 0.0816, 0.7321], ["O", 0.14, 0.421, 0.7267], ["Y", 0.8754, 0.8354, 0.9399], ["O", 0.1113, 0.4359, 0.8165], ["O", 0.8306, 0.643, 0.9589], ["O", 0.25, 0.6102, 0.8663], ["O", 0.4134, 0.4412, 0.8368], ["O", 0.361, 0.6396, 0.7859], ["O", 0.0177, 0.0094, 0.9636], ["O", 0.334, 0.1755, 0.6195], ["Mg", 0.0058, 0.3435, 0.9446], ["O", 0.2121, 0.7477, 0.7431], ["Y", 0.5103, 0.0105, 0.8261], ["Y", 0.6503, 0.2356, 0.7661], ["Y", 0.9783, 0.9981, 0.7054], ["O", 0.9629, 0.0043, 0.619], ["O", 0.7344, 0.8375, 0.7884], ["Y", 0.8897, 0.4337, 0.8121], ["Y", 0.4358, 0.8433, 0.7627], ["Mg", 0.4984, 0.3147, 0.8251], ["O", 0.6292, 0.0408, 0.7853], ["Mg", 0.494, 0.3402, 0.6359], ["O", 0.4885, 0.0736, 0.6832], ["O", 0.1168, 0.2583, 0.8682], ["O", 0.3498, 0.3539, 0.9165]]}, "structure_after_r2scan": {"lattice_angstrom": [[9.567, 5.524, 0.0], [-9.567, 5.524, 0.0], [0.0, 0.0, 48.188]], "sites_fractional": [["Ga", 0.001, 0.5036, 0.5848], ["Ga", 0.169, 0.8357, 0.5832], ["Ga", 0.9939, 0.9995, 0.5816], ["Ga", 0.1658, 0.3324, 0.5841], ["Ga", 0.3296, 0.6645, 0.5813], ["Ga", 0.3326, 0.1666, 0.5817], ["Ga", 0.4991, 0.5011, 0.5832], ["Ga", 0.6629, 0.8353, 0.5739], ["Ga", 0.4977, 0.0051, 0.5795], ["Ga", 0.6657, 0.3347, 0.5849], ["Ga", 0.8347, 0.6695, 0.5856], ["Ga", 0.8341, 0.173, 0.5825], ["N", 0.1648, 0.6675, 0.569], ["N", 0.3294, 0.0007, 0.5676], ["N", 0.1628, 0.1663, 0.5693], ["N", 0.3318, 0.4981, 0.5691], ["N", 0.4958, 0.8341, 0.5677], ["N", 0.5012, 0.3358, 0.5692], ["N", 0.6682, 0.6689, 0.5697], ["N", 0.8299, 0.0041, 0.5681], ["N", 0.668, 0.1717, 0.5686], ["N", 0.8325, 0.5027, 0.571], ["N", 0.999, 0.834, 0.5699], ["N", 0.0028, 0.3379, 0.5698], ["Ga", 0.1653, 0.6664, 0.5288], ["Ga", 0.3315, 0.9998, 0.5279], ["Ga", 0.1667, 0.1675, 0.5288], ["Ga", 0.3326, 0.4988, 0.5288], ["Ga", 0.4972, 0.8332, 0.5271], ["Ga", 0.5008, 0.3333, 0.529], ["Ga", 0.6673, 0.6642, 0.5282], ["Ga", 0.8351, 0.003, 0.5273], ["Ga", 0.6676, 0.1687, 0.5285], ["Ga", 0.8333, 0.5, 0.5299], ["Ga", 0.0001, 0.8328, 0.5292], ["Ga", 0.0015, 0.3352, 0.5292], ["N", 0.0, 0.5, 0.5151], ["N", 0.1667, 0.8333, 0.5151], ["N", 0.0, 0.0, 0.5151], ["N", 0.1667, 0.3333, 0.5151], ["N", 0.3333, 0.6667, 0.5151], ["N", 0.3333, 0.1667, 0.5151], ["N", 0.5, 0.5, 0.5151], ["N", 0.6667, 0.8333, 0.5151], ["N", 0.5, 0.0, 0.5151], ["N", 0.6667, 0.3333, 0.5151], ["N", 0.8333, 0.6667, 0.5151], ["N", 0.8333, 0.1667, 0.5151], ["Ga", 0.0, 0.5, 0.4745], ["Ga", 0.1667, 0.8333, 0.4745], ["Ga", 0.0, 0.0, 0.4745], ["Ga", 0.1667, 0.3333, 0.4745], ["Ga", 0.3333, 0.6667, 0.4745], ["Ga", 0.3333, 0.1667, 0.4745], ["Ga", 0.5, 0.5, 0.4745], ["Ga", 0.6667, 0.8333, 0.4745], ["Ga", 0.5, 0.0, 0.4745], ["Ga", 0.6667, 0.3333, 0.4745], ["Ga", 0.8333, 0.6667, 0.4745], ["Ga", 0.8333, 0.1667, 0.4745], ["N", 0.1667, 0.6667, 0.4612], ["N", 0.3333, 1.0, 0.4612], ["N", 0.1667, 0.1667, 0.4612], ["N", 0.3333, 0.5, 0.4612], ["N", 0.5, 0.8333, 0.4612], ["N", 0.5, 0.3333, 0.4612], ["N", 0.6667, 0.6667, 0.4612], ["N", 0.8333, 1.0, 0.4612], ["N", 0.6667, 0.1667, 0.4612], ["N", 0.8333, 0.5, 0.4612], ["N", 0.0, 0.8333, 0.4612], ["N", 1.0, 0.3333, 0.4612], ["Ga", 0.1667, 0.6667, 0.4206], ["Ga", 0.3333, 1.0, 0.4206], ["Ga", 0.1667, 0.1667, 0.4206], ["Ga", 0.3333, 0.5, 0.4206], ["Ga", 0.5, 0.8333, 0.4206], ["Ga", 0.5, 0.3333, 0.4206], ["Ga", 0.6667, 0.6667, 0.4206], ["Ga", 0.8333, 1.0, 0.4206], ["Ga", 0.6667, 0.1667, 0.4206], ["Ga", 0.8333, 0.5, 0.4206], ["Ga", 0.0, 0.8333, 0.4206], ["Ga", 1.0, 0.3333, 0.4206], ["N", 0.0, 0.5, 0.4073], ["N", 0.1667, 0.8333, 0.4073], ["N", 0.0, 0.0, 0.4073], ["N", 0.1667, 0.3333, 0.4073], ["N", 0.3333, 0.6667, 0.4073], ["N", 0.3333, 0.1667, 0.4073], ["N", 0.5, 0.5, 0.4073], ["N", 0.6667, 0.8333, 0.4073], ["N", 0.5, 0.0, 0.4073], ["N", 0.6667, 0.3333, 0.4073], ["N", 0.8333, 0.6667, 0.4073], ["N", 0.8333, 0.1667, 0.4073], ["Ga", 0.0, 0.5, 0.3667], ["Ga", 0.1667, 0.8333, 0.3667], ["Ga", 0.0, 0.0, 0.3667], ["Ga", 0.1667, 0.3333, 0.3667], ["Ga", 0.3333, 0.6667, 0.3667], ["Ga", 0.3333, 0.1667, 0.3667], ["Ga", 0.5, 0.5, 0.3667], ["Ga", 0.6667, 0.8333, 0.3667], ["Ga", 0.5, 0.0, 0.3667], ["Ga", 0.6667, 0.3333, 0.3667], ["Ga", 0.8333, 0.6667, 0.3667], ["Ga", 0.8333, 0.1667, 0.3667], ["N", 0.1667, 0.6667, 0.3534], ["N", 0.3333, 1.0, 0.3534], ["N", 0.1667, 0.1667, 0.3534], ["N", 0.3333, 0.5, 0.3534], ["N", 0.5, 0.8333, 0.3534], ["N", 0.5, 0.3333, 0.3534], ["N", 0.6667, 0.6667, 0.3534], ["N", 0.8333, 1.0, 0.3534], ["N", 0.6667, 0.1667, 0.3534], ["N", 0.8333, 0.5, 0.3534], ["N", 0.0, 0.8333, 0.3534], ["N", 1.0, 0.3333, 0.3534], ["H", 0.3333, 1.0, 0.3322], ["H", 0.1667, 0.1667, 0.3322], ["H", 0.3333, 0.5, 0.3322], ["H", 0.5, 0.8333, 0.3322], ["H", 0.6667, 0.6667, 0.3322], ["H", 0.6667, 0.1667, 0.3322], ["H", 0.8333, 0.5, 0.3322], ["H", 0.0, 0.8333, 0.3322], ["H", 1.0, 0.3333, 0.3322], ["Ga", 0.0025, 0.5013, 0.0007], ["Ga", 0.1668, 0.8339, 0.0005], ["Ga", 0.003, 0.0011, 0.0014], ["Ga", 0.1688, 0.3331, 0.001], ["Ga", 0.3382, 0.6679, 0.9999], ["Ga", 0.3397, 0.1668, 1.0], ["Ga", 0.5022, 0.5041, 0.0009], ["Ga", 0.6741, 0.8352, 0.9977], ["Ga", 0.5067, 0.0004, 0.0008], ["Ga", 0.673, 0.332, 0.999], ["Ga", 0.8338, 0.6599, 0.9983], ["Ga", 0.8398, 0.1678, 0.0002], ["N", 0.1703, 0.6683, 0.0133], ["N", 0.338, 0.0008, 0.0131], ["N", 0.1734, 0.1674, 0.0133], ["N", 0.3343, 0.5001, 0.014], ["N", 0.5071, 0.8333, 0.0127], ["N", 0.5048, 0.3344, 0.0124], ["N", 0.6723, 0.6692, 0.0124], ["N", 0.8364, 0.0004, 0.0136], ["N", 0.6721, 0.1674, 0.0135], ["N", 0.8355, 0.4989, 0.0135], ["N", 0.9984, 0.8301, 0.013], ["N", 0.0037, 0.3352, 0.0137], ["Ga", 0.1672, 0.6668, 0.0537], ["Ga", 0.334, 0.0002, 0.0538], ["Ga", 0.1679, 0.167, 0.054], ["Ga", 0.3333, 0.5002, 0.0541], ["Ga", 0.5014, 0.8331, 0.0534], ["Ga", 0.5009, 0.3335, 0.0534], ["Ga", 0.6682, 0.6681, 0.0532], ["Ga", 0.8329, 0.9997, 0.0538], ["Ga", 0.6677, 0.1673, 0.0538], ["Ga", 0.8333, 0.5001, 0.0537], ["Ga", 0.999, 0.8321, 0.0536], ["Ga", 0.0002, 0.3336, 0.054], ["N", 0.0, 0.5, 0.0672], ["N", 0.1667, 0.8333, 0.0672], ["N", 0.0, 0.0, 0.0672], ["N", 0.1667, 0.3333, 0.0672], ["N", 0.3333, 0.6667, 0.0672], ["N", 0.3333, 0.1667, 0.0672], ["N", 0.5, 0.5, 0.0672], ["N", 0.6667, 0.8333, 0.0672], ["N", 0.5, 0.0, 0.0672], ["N", 0.6667, 0.3333, 0.0672], ["N", 0.8333, 0.6667, 0.0672], ["N", 0.8333, 0.1667, 0.0672], ["Ga", 0.0, 0.5, 0.1078], ["Ga", 0.1667, 0.8333, 0.1078], ["Ga", 0.0, 0.0, 0.1078], ["Ga", 0.1667, 0.3333, 0.1078], ["Ga", 0.3333, 0.6667, 0.1078], ["Ga", 0.3333, 0.1667, 0.1078], ["Ga", 0.5, 0.5, 0.1078], ["Ga", 0.6667, 0.8333, 0.1078], ["Ga", 0.5, 0.0, 0.1078], ["Ga", 0.6667, 0.3333, 0.1078], ["Ga", 0.8333, 0.6667, 0.1078], ["Ga", 0.8333, 0.1667, 0.1078], ["N", 0.1667, 0.6667, 0.1211], ["N", 0.3333, 1.0, 0.1211], ["N", 0.1667, 0.1667, 0.1211], ["N", 0.3333, 0.5, 0.1211], ["N", 0.5, 0.8333, 0.1211], ["N", 0.5, 0.3333, 0.1211], ["N", 0.6667, 0.6667, 0.1211], ["N", 0.8333, 1.0, 0.1211], ["N", 0.6667, 0.1667, 0.1211], ["N", 0.8333, 0.5, 0.1211], ["N", 0.0, 0.8333, 0.1211], ["N", 1.0, 0.3333, 0.1211], ["Ga", 0.1667, 0.6667, 0.1617], ["Ga", 0.3333, 1.0, 0.1617], ["Ga", 0.1667, 0.1667, 0.1617], ["Ga", 0.3333, 0.5, 0.1617], ["Ga", 0.5, 0.8333, 0.1617], ["Ga", 0.5, 0.3333, 0.1617], ["Ga", 0.6667, 0.6667, 0.1617], ["Ga", 0.8333, 1.0, 0.1617], ["Ga", 0.6667, 0.1667, 0.1617], ["Ga", 0.8333, 0.5, 0.1617], ["Ga", 0.0, 0.8333, 0.1617], ["Ga", 1.0, 0.3333, 0.1617], ["N", 0.0, 0.5, 0.175], ["N", 0.1667, 0.8333, 0.175], ["N", 0.0, 0.0, 0.175], ["N", 0.1667, 0.3333, 0.175], ["N", 0.3333, 0.6667, 0.175], ["N", 0.3333, 0.1667, 0.175], ["N", 0.5, 0.5, 0.175], ["N", 0.6667, 0.8333, 0.175], ["N", 0.5, 0.0, 0.175], ["N", 0.6667, 0.3333, 0.175], ["N", 0.8333, 0.6667, 0.175], ["N", 0.8333, 0.1667, 0.175], ["Ga", 0.0, 0.5, 0.2156], ["Ga", 0.1667, 0.8333, 0.2156], ["Ga", 0.0, 0.0, 0.2156], ["Ga", 0.1667, 0.3333, 0.2156], ["Ga", 0.3333, 0.6667, 0.2156], ["Ga", 0.3333, 0.1667, 0.2156], ["Ga", 0.5, 0.5, 0.2156], ["Ga", 0.6667, 0.8333, 0.2156], ["Ga", 0.5, 0.0, 0.2156], ["Ga", 0.6667, 0.3333, 0.2156], ["Ga", 0.8333, 0.6667, 0.2156], ["Ga", 0.8333, 0.1667, 0.2156], ["N", 0.1667, 0.6667, 0.2289], ["N", 0.3333, 1.0, 0.2289], ["N", 0.1667, 0.1667, 0.2289], ["N", 0.3333, 0.5, 0.2289], ["N", 0.5, 0.8333, 0.2289], ["N", 0.5, 0.3333, 0.2289], ["N", 0.6667, 0.6667, 0.2289], ["N", 0.8333, 1.0, 0.2289], ["N", 0.6667, 0.1667, 0.2289], ["N", 0.8333, 0.5, 0.2289], ["N", 0.0, 0.8333, 0.2289], ["N", 1.0, 0.3333, 0.2289], ["H", 0.3333, 1.0, 0.25], ["H", 0.1667, 0.1667, 0.25], ["H", 0.3333, 0.5, 0.25], ["H", 0.5, 0.8333, 0.25], ["H", 0.6667, 0.6667, 0.25], ["H", 0.6667, 0.1667, 0.25], ["H", 0.8333, 0.5, 0.25], ["H", 0.0, 0.8333, 0.25], ["H", 1.0, 0.3333, 0.25], ["O", 0.495, 0.8086, 0.8359], ["Y", 0.6833, 0.0249, 0.9387], ["Y", 0.3092, 0.4484, 0.8799], ["O", 0.6099, 0.9064, 0.6533], ["Y", 0.527, 0.3717, 0.94], ["O", 0.6781, 0.3373, 0.961], ["O", 0.4886, 0.5063, 0.9632], ["Y", 0.2561, 0.133, 0.7627], ["O", 0.343, 0.665, 0.6189], ["O", 0.805, 0.1853, 0.6784], ["O", 0.9394, 0.0541, 0.8228], ["O", 0.0104, 0.9005, 0.6666], ["Mg", 0.2128, 0.9645, 0.8207], ["O", 0.3327, 0.6579, 0.9621], ["Y", 0.026, 0.4662, 0.8839], ["O", 0.3033, 0.5291, 0.6755], ["O", 0.0855, 0.9218, 0.7859], ["Y", 0.6832, 0.2564, 0.8837], ["Y", 0.4429, 0.8127, 0.882], ["O", 0.8379, 0.1918, 0.6201], ["O", 0.8511, 0.3719, 0.8548], ["O", 0.1754, 0.8413, 0.9626], ["Y", 0.8433, 0.0685, 0.7784], ["Y", 0.299, 0.9297, 0.7108], ["O", 0.6611, 0.3574, 0.8001], ["O", 0.0843, 0.1909, 0.6803], ["Y", 0.3768, 0.8362, 0.6435], ["Y", 0.8996, 0.8372, 0.8122], ["O", 0.841, 0.6907, 0.6241], ["O", 0.7171, 0.3237, 0.7254], ["O", 0.0906, 0.9969, 0.9063], ["Y", 0.1776, 0.1649, 0.9376], ["Y", 0.2092, 0.613, 0.7028], ["O", 0.9988, 0.5012, 0.9621], ["O", 0.707, 0.8583, 0.959], ["O", 0.3833, 0.3098, 0.7338], ["Y", 0.9667, 0.0207, 0.871], ["O", 0.8885, 0.3056, 0.7729], ["O", 0.0033, 0.4809, 0.6836], ["O", 0.4877, 0.0058, 0.6166], ["O", 0.1574, 0.0053, 0.7252], ["Mg", 0.8377, 0.4798, 0.9384], ["O", 0.8649, 0.3291, 0.9139], ["O", 0.3102, 0.1662, 0.8097], ["O", 0.1207, 0.2291, 0.7768], ["O", 0.4377, 0.089, 0.7449], ["O", 0.4118, 0.3075, 0.6737], ["Y", 0.8995, 0.3051, 0.715], ["Mg", 0.3481, 0.9845, 0.9467], ["O", 0.1697, 0.3311, 0.6235], ["Y", 0.6532, 0.9603, 0.6968], ["O", 0.6228, 0.0289, 0.8937], ["O", 0.2991, 0.8828, 0.8507], ["Y", 0.5475, 0.6691, 0.8138], ["Y", 0.7974, 0.8422, 0.6462], ["Y", 0.6797, 0.6317, 0.8809], ["O", 0.4994, 0.649, 0.8899], ["O", 0.0374, 0.6432, 0.8049], ["Y", 0.1432, 0.4311, 0.7711], ["Y", 0.5142, 0.2549, 0.707], ["O", 0.3505, 0.1612, 0.9588], ["Y", 0.0178, 0.6904, 0.6483], ["Mg", 0.3431, 0.5097, 0.6367], ["O", 0.4507, 0.8316, 0.7181], ["Y", 0.1753, 0.6732, 0.9394], ["O", 0.3165, 0.8666, 0.9122], ["Mg", 0.3238, 0.4939, 0.9447], ["Mg", 0.127, 0.7798, 0.7747], ["O", 0.8108, 0.8383, 0.8961], ["Y", 0.9995, 0.34, 0.6483], ["Y", 0.1475, 0.1069, 0.6436], ["O", 0.673, 0.4456, 0.9037], ["O", 0.7221, 0.6772, 0.8376], ["Y", 0.6515, 0.1433, 0.6438], ["O", 0.4997, 0.5037, 0.621], ["O", 0.2118, 0.777, 0.6768], ["O", 0.1617, 0.3265, 0.9624], ["O", 0.8538, 0.1727, 0.9622], ["O", 0.3177, 0.8824, 0.7965], ["O", 0.1721, 0.4765, 0.9169], ["Y", 0.1492, 0.8541, 0.8848], ["O", 0.0057, 0.5116, 0.6232], ["O", 0.056, 0.9124, 0.8484], ["Y", 0.1626, 0.2537, 0.8229], ["O", 0.5355, 0.1883, 0.8493], ["O", 0.1799, 0.8288, 0.6212], ["O", 0.768, 0.8529, 0.6905], ["O", 0.0201, 0.6455, 0.9032], ["O", 0.515, 0.0044, 0.9624], ["O", 0.6476, 0.3197, 0.6231], ["Y", 0.2422, 0.6729, 0.8235], ["Y", 0.2762, 0.3519, 0.7001], ["O", 0.8425, 0.076, 0.7319], ["O", 0.1371, 0.4163, 0.7266], ["Y", 0.8779, 0.834, 0.9394], ["O", 0.1064, 0.4296, 0.8162], ["O", 0.8306, 0.6435, 0.9592], ["O", 0.2416, 0.6079, 0.8661], ["O", 0.4081, 0.4379, 0.8368], ["O", 0.3558, 0.6359, 0.7857], ["O", 0.0158, 0.0085, 0.9635], ["O", 0.329, 0.1721, 0.6192], ["Mg", 0.001, 0.3412, 0.9446], ["O", 0.2077, 0.7438, 0.7425], ["Y", 0.5016, 0.0078, 0.8258], ["Y", 0.647, 0.231, 0.7657], ["Y", 0.9754, 0.9945, 0.7051], ["O", 0.961, 0.0032, 0.619], ["O", 0.7265, 0.8316, 0.7883], ["Y", 0.8855, 0.4257, 0.8121], ["Y", 0.4311, 0.8404, 0.7626], ["Mg", 0.4938, 0.3099, 0.8255], ["O", 0.6232, 0.0367, 0.7852], ["Mg", 0.4887, 0.3357, 0.6358], ["O", 0.4853, 0.0678, 0.6829], ["O", 0.1105, 0.2489, 0.868], ["O", 0.3456, 0.3514, 0.9158]]}, "definitions": "The barrier for holes is the channel's valence edge less the insulator's, and that for electrons is the insulator's conduction edge less the channel's. By our own rule, the glass's valence edge passes over one filled level for every 20 anions, which in oxides usually puts it 0.2 to 0.7 eV under the highest, and with nitrogen can put it further. Its conduction edge passes over up to as many empty levels that are spread over fewer than ten atoms.", "run_times": ["r²SCAN and HSE06 on the channel's crystal (4 atoms): 11 s on 16 vCPUs (Intel Xeon).", "melt, quench and vibrations of the glass with PET-MAD, 6 runs (108 atoms): 1,664 to 1,764 s each on 4 vCPUs (AMD EPYC).", "r²SCAN relaxation of the glass in the DFT code, 6 runs (108 atoms): 193 to 602 s each on 16 vCPUs (AMD EPYC, Intel Xeon).", "levels of the glass in the DFT code, once with HSE06 and twice with dielectric-dependent PBE0, 6 runs (108 atoms): 225 to 496 s each on 16 vCPUs (AMD EPYC, Intel Xeon).", "melt and quench of the insulator on the channel with PET-MAD, 10 runs (285 atoms): 675 to 1,600 s each on 16 vCPUs (AMD EPYC, Intel Xeon).", "r²SCAN relaxation of the stack in the DFT code, 10 runs (375 atoms): 264 to 811 s each on 16 vCPUs (AMD EPYC, Intel Xeon)."]}